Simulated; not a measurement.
{"material": "amorphous SiO₂/largely crystalline HfO₂ with an oxide layer of 75% Ho and 25% Gd", "family": "dipole layers between amorphous silica and largely crystalline hafnia", "design": {"dopant": "Ho", "codopant": "Gd", "share": 25}, "added_cations_1e14_per_cm2": {"Gd": 1.81, "Ho": 5.44}, "method": "Learned potentials made this structure. NEP89 quenched the two films, and PET-MAD relaxed them, and then, with every mass set to 25 u, melted the middle of the stack at 5000 K, held it at 3200 K for 4.5 ps, cooled it to 1400 K in 9 ps and then to 100 K, and relaxed it. r²SCAN in VASP at 420 eV (PAW, Γ point, dipole correction) then relaxed it for up to 12 steps, towards 0.12 eV/Å. Atoms tagged 0 stayed where the potentials put them, and those tagged 2 moved as one body. A threshold shift is the vacuum step of a blank, which is the same stack with a layer of HfO₂, less this stack's. The learned potential is poor for open 4f shells, so it melted Y in place of Gd, and only the DFT relaxation tells the two apart. There Gd is trivalent, with its 4f electrons held in the core, so their levels are left out of the gap. The learned potential is poor for open 4f shells, so it melted Y in place of Ho, and only the DFT relaxation tells the two apart. There Ho is trivalent, with its 4f electrons held in the core, so their levels are left out of the gap. Our DFT code has no PAW file of Eu, Gd or Yb with 4f in the core, so VASP calculated these cells. The undoped ones are our DFT code's.", "check_against_measurements": "This method missed its check: for six elements, differences between mean shifts were 0.32 V off, where 0.25 was allowed and predicting no change gives 0.44. That supports a large change's direction, and not its size. The other quantities are unchecked. Measured with Gd alone, in other stacks: about −0.35 V from a cap of unknown dose, though +0.11 V without the gate's silicon overlayer (Caraveo-Frescas et al., Applied Physics Letters, 2012). No measured shift was compared for Ho.", "limits": "There is no silicon channel, gate metal or fixed charge, and the layer was put at the interface by hand. The potentials have no explicit long-range electrostatics. PET-MAD's energies favour large dipoles more than r²SCAN's do, so it probably exaggerates differences between layers. The slab's free faces can set its gap. The melt's height is fixed by an assumed volume for each oxide, which the added thickness mostly repeats.", "note": "This is one small glass. Its step scatters from glass to glass by 0.6 to 1.2 V, depending on the layer, so only the mean of many is a prediction. A state's shares are of its weight inside VASP's PAW spheres, and another division would give other shares.", "caution": "Some of these results are doubtful; see the notes after them.", "zero_of_the_shifts": "The blank only adds HfO₂ to HfO₂, which should shift nothing, yet its vacuum step lies 0.26 ± 0.05 V from that of the stack with no layer, for an unknown cause. So the zero of these shifts is unsure by about that much, and those from the blank were mostly more negative than the measured ones. This layer's mean shift is negative from the blank and positive from the stack with no layer, so the calculation doesn't show which way it moves a threshold.", "threshold_shift_of_all_cells_V": {"mean": -0.245, "standard_error": 0.076, "cells": 127, "mean_from_the_stack_with_no_layer": 0.015}, "r2SCAN": {"vacuum_step_hafnia_less_silica_eV": -1.575, "slab_gap_eV": 3.866, "highest_filled_state_shares": {"O": 0.91, "Si": 0.0, "Hf": 0.03, "Gd": 0.0, "Ho": 0.06}, "lowest_empty_state_shares": {"O": 0.18, "Si": 0.03, "Hf": 0.73, "Gd": 0.01, "Ho": 0.05}, "threshold_shift_V": 0.031, "largest_force_left_eV_per_angstrom": 0.117, "dopants": {"Gd": {"effective_coordination_number": 5.43, "oxygen_bond_angstrom": 2.286, "share_of_its_oxygens_on_Si": 0.7, "share_of_its_oxygens_on_Hf": 0.4}, "Ho": {"effective_coordination_number": 5.04, "oxygen_bond_angstrom": 2.227, "share_of_its_oxygens_on_Si": 0.5, "share_of_its_oxygens_on_Hf": 0.61}}, "Si_O_Si_bridges": 38, "oxygens_on_one_Si": 20, "O_O_bonds": 0}, "structure_from_the_learned_potentials": {"cell_angstrom": [10.5, 10.5, 29.0], "elements": "O Si Si Si O O O Si O O O O O O O Si O O Si Si O O Si O O Si O O Si O Si O Si O Si O O O Si O O O O O Si Si O O O Si O O O O Si O O Si O O O O O Si O Si O Si Si Si O O O O O Hf O Hf O O Hf Hf Hf Hf Hf O O O Hf O O O O Hf O Hf O O O O O O O O O O O O O Hf O Hf Hf O Hf Hf O O O O Hf Hf O O O Hf O O Hf O Hf Hf Hf O O O Hf O O O O Hf O O Gd Ho O Ho O O O O O Gd Ho Ho Ho O Ho O O O O O", "tags": "11101010011010101100010010001110100001111110111101101010100001010011101011112111111121212122222122121222122212212221111121112221112222112212212111111111111111111111", "positions_angstrom": [[0.601, 8.051, 13.08], [5.952, 9.323, 10.278], [3.538, 7.417, 10.526], [6.634, 8.382, 7.417], [9.848, 10.02, 14.683], [3.826, 2.789, 8.732], [7.405, 0.834, 14.416], [9.465, 2.589, 8.185], [0.504, 2.255, 7.721], [6.365, 9.086, 14.84], [2.031, 7.439, 9.79], [0.215, 10.23, 7.678], [6.773, 8.682, 11.468], [9.564, 5.928, 5.998], [5.738, 0.386, 10.668], [0.152, 10.073, 6.043], [0.519, 3.115, 11.807], [5.158, 3.852, 10.771], [8.408, 1.641, 5.748], [4.251, 2.934, 7.192], [5.741, 6.997, 7.419], [5.547, 5.844, 13.898], [5.97, 5.375, 7.34], [7.142, 5.053, 6.276], [6.619, 5.865, 11.336], [5.689, 0.572, 6.01], [8.088, 7.968, 6.874], [10.138, 7.206, 8.308], [9.481, 2.451, 11.382], [0.903, 5.668, 12.427], [5.715, 5.279, 10.177], [8.391, 1.663, 7.383], [3.798, 3.053, 10.35], [6.766, 9.087, 8.859], [2.854, 0.858, 6.056], [1.548, 0.157, 5.384], [4.211, 0.313, 5.34], [1.226, 0.643, 9.885], [0.502, 6.86, 9.61], [8.839, 6.601, 13.061], [4.372, 6.172, 9.902], [8.525, 3.528, 11.989], [2.63, 4.112, 10.798], [4.683, 4.481, 6.893], [10.199, 6.897, 12.36], [6.248, 5.535, 15.346], [7.498, 4.841, 17.892], [9.349, 2.391, 9.765], [3.076, 2.492, 6.131], [1.025, 10.061, 14.849], [0.471, 5.255, 9.938], [6.43, 4.784, 8.776], [10.162, 7.571, 10.847], [9.149, 4.119, 7.788], [5.901, 0.142, 14.647], [2.651, 0.53, 7.666], [4.394, 8.735, 10.156], [9.586, 7.378, 6.774], [9.504, 0.503, 5.35], [8.792, 3.213, 5.349], [6.974, 1.133, 5.159], [3.709, 1.759, 11.335], [6.045, 9.573, 6.504], [5.091, 1.087, 11.998], [5.433, 1.809, 7.047], [8.686, 4.574, 6.294], [9.644, 2.311, 14.774], [8.904, 0.895, 15.019], [1.139, 4.496, 11.214], [1.196, 0.878, 8.3], [5.958, 2.204, 12.66], [10.424, 8.464, 5.877], [9.807, 5.887, 16.832], [4.953, 2.528, 20.123], [8.422, 5.06, 20.144], [3.152, 4.245, 16.178], [10.223, 1.245, 22.025], [3.309, 9.183, 19.6], [6.935, 7.616, 18.23], [2.884, 5.251, 18.195], [3.462, 3.813, 19.6], [10.132, 3.904, 19.772], [10.116, 9.184, 19.707], [6.714, 9.079, 19.698], [6.723, 5.024, 23.414], [1.446, 8.312, 20.048], [4.974, 8.976, 23.778], [3.25, 8.01, 18.016], [4.974, 7.608, 22.308], [5.128, 5.022, 19.675], [3.218, 3.773, 21.828], [6.722, 6.492, 22.019], [10.226, 3.773, 21.831], [10.222, 5.022, 23.417], [3.22, 1.244, 22.023], [8.463, 1.181, 18.523], [4.97, 3.726, 23.779], [1.475, 8.972, 23.78], [7.198, 6.804, 15.655], [10.222, 6.492, 22.024], [2.909, 0.381, 18.461], [1.475, 3.726, 23.791], [1.472, 0.915, 23.84], [8.472, 0.919, 23.839], [0.086, 0.436, 18.772], [8.469, 6.17, 23.838], [6.73, 3.771, 21.831], [4.974, 0.917, 23.832], [4.952, 7.867, 20.15], [4.973, 2.358, 22.307], [6.73, 9.021, 21.825], [1.435, 1.66, 17.805], [1.472, 7.607, 22.305], [1.471, 6.169, 23.838], [8.473, 7.609, 22.306], [8.697, 6.375, 18.578], [1.856, 8.703, 15.171], [3.626, 2.75, 17.762], [5.184, 0.714, 16.009], [5.058, 10.328, 19.633], [10.223, 10.269, 23.411], [5.052, 1.103, 18.011], [9.781, 8.226, 17.951], [1.534, 2.894, 19.83], [3.224, 6.493, 22.023], [6.725, 10.272, 23.41], [10.225, 9.022, 21.824], [8.544, 7.799, 20.21], [6.805, 3.854, 19.62], [8.476, 2.528, 20.196], [1.472, 2.36, 22.314], [8.475, 2.362, 22.312], [3.222, 10.269, 23.41], [8.478, 3.727, 23.789], [6.728, 2.299, 18.22], [8.382, 10.314, 19.993], [3.222, 5.021, 23.415], [6.726, 1.243, 22.02], [1.346, 0.71, 15.962], [4.974, 6.169, 23.841], [8.476, 8.976, 23.781], [2.245, 7.21, 13.879], [3.222, 9.021, 21.823], [1.365, 3.273, 16.419], [7.82, 8.769, 16.488], [1.365, 2.395, 14.229], [5.02, 5.258, 16.397], [4.887, 6.577, 18.212], [6.861, 10.21, 17.957], [1.509, 0.264, 13.445], [9.825, 2.821, 18.037], [9.558, 0.954, 11.954], [3.299, 7.352, 12.159], [6.825, 7.478, 13.138], [0.534, 10.069, 11.547], [6.686, 4.083, 12.784], [1.288, 6.79, 17.587], [0.195, 5.699, 19.2], [8.981, 4.029, 16.276], [3.175, 3.44, 14.429], [4.904, 0.087, 13.312], [7.166, 4.218, 15.044], [8.76, 0.606, 16.606], [2.23, 5.995, 15.454]]}, "structure_after_r2SCAN": {"cell_angstrom": [10.5, 10.5, 29.0], "elements": "O Si Si Si O O O Si O O O O O O O Si O O Si Si O O Si O O Si O O Si O Si O Si O Si O O O Si O O O O O Si Si O O O Si O O O O Si O O Si O O O O O Si O Si O Si Si Si O O O O O Hf O Hf O O Hf Hf Hf Hf Hf O O O Hf O O O O Hf O Hf O O O O O O O O O O O O O Hf O Hf Hf O Hf Hf O O O O Hf Hf O O O Hf O O Hf O Hf Hf Hf O O O Hf O O O O Hf O O Gd Ho O Ho O O O O O Gd Ho Ho Ho O Ho O O O O O", "tags": "11101010011010101100010010001110100001111110111101101010100001010011101011112111111121212122222122121222122212212221111121112221112222112212212111111111111111111111", "positions_angstrom": [[0.685, 7.971, 12.978], [5.867, 9.327, 10.202], [3.539, 7.39, 10.417], [6.634, 8.382, 7.417], [10.001, 9.875, 14.444], [3.826, 2.789, 8.732], [7.58, 0.671, 14.189], [9.465, 2.589, 8.185], [0.504, 2.255, 7.721], [6.413, 9.02, 14.676], [2.018, 7.367, 9.744], [0.215, 10.23, 7.678], [6.615, 8.701, 11.44], [9.564, 5.928, 5.998], [5.635, 0.395, 10.507], [0.152, 10.073, 6.043], [0.633, 3.013, 11.728], [5.18, 3.85, 10.765], [8.408, 1.641, 5.748], [4.251, 2.934, 7.192], [5.741, 6.997, 7.419], [5.603, 5.619, 13.78], [5.97, 5.375, 7.34], [7.142, 5.053, 6.276], [6.686, 5.834, 11.266], [5.689, 0.572, 6.01], [8.088, 7.968, 6.874], [10.138, 7.206, 8.308], [9.568, 2.394, 11.364], [0.923, 5.601, 12.39], [5.721, 5.272, 10.153], [8.391, 1.663, 7.383], [3.815, 3.064, 10.342], [6.766, 9.087, 8.859], [2.854, 0.858, 6.056], [1.548, 0.157, 5.384], [4.211, 0.313, 5.34], [1.234, 0.625, 9.881], [0.49, 6.79, 9.583], [8.865, 6.595, 13.057], [4.393, 6.15, 9.828], [8.697, 3.548, 11.971], [2.672, 4.152, 10.766], [4.683, 4.481, 6.893], [10.216, 6.843, 12.33], [6.418, 5.326, 15.176], [7.814, 4.714, 17.541], [9.359, 2.35, 9.756], [3.076, 2.492, 6.131], [1.177, 9.882, 14.648], [0.457, 5.186, 9.904], [6.43, 4.784, 8.776], [10.145, 7.493, 10.813], [9.149, 4.119, 7.788], [6.028, 0.091, 14.46], [2.651, 0.53, 7.666], [4.327, 8.728, 9.998], [9.586, 7.378, 6.774], [9.504, 0.503, 5.35], [8.792, 3.213, 5.349], [6.974, 1.133, 5.159], [3.716, 1.799, 11.36], [6.045, 9.573, 6.504], [5.121, 1.068, 11.899], [5.433, 1.809, 7.047], [8.686, 4.574, 6.294], [9.894, 2.19, 14.457], [9.103, 0.804, 14.712], [1.162, 4.443, 11.17], [1.196, 0.878, 8.3], [6.149, 2.088, 12.491], [10.424, 8.464, 5.877], [10.059, 5.799, 16.448], [5.223, 2.4, 19.748], [8.712, 4.96, 19.78], [3.372, 4.089, 15.912], [10.519, 1.129, 21.642], [3.596, 9.046, 19.241], [7.232, 7.502, 17.932], [3.124, 5.152, 17.921], [3.732, 3.728, 19.261], [10.41, 3.807, 19.416], [10.398, 9.07, 19.35], [7.001, 8.964, 19.35], [7.019, 4.908, 23.031], [1.732, 8.18, 19.661], [5.27, 8.86, 23.396], [3.57, 7.888, 17.656], [5.27, 7.492, 21.925], [5.421, 4.896, 19.309], [3.514, 3.657, 21.445], [7.018, 6.376, 21.636], [10.522, 3.657, 21.448], [10.518, 4.906, 23.034], [3.517, 1.128, 21.64], [8.739, 1.082, 18.21], [5.266, 3.61, 23.396], [1.771, 8.856, 23.397], [7.211, 6.695, 15.477], [10.518, 6.376, 21.641], [3.161, 0.262, 18.191], [1.771, 3.61, 23.408], [1.768, 0.799, 23.458], [8.768, 0.803, 23.456], [0.346, 0.335, 18.46], [8.765, 6.054, 23.455], [7.026, 3.655, 21.448], [5.27, 0.801, 23.45], [5.241, 7.738, 19.791], [5.269, 2.242, 21.924], [7.026, 8.905, 21.442], [1.699, 1.545, 17.534], [1.768, 7.491, 21.922], [1.768, 6.053, 23.455], [8.769, 7.493, 21.923], [8.992, 6.268, 18.212], [1.951, 8.504, 15.04], [3.824, 2.629, 17.486], [5.369, 0.737, 15.801], [5.334, 10.193, 19.327], [10.519, 10.153, 23.028], [5.31, 1.043, 17.804], [10.072, 8.122, 17.607], [1.8, 2.78, 19.504], [3.52, 6.377, 21.64], [7.021, 10.156, 23.027], [10.521, 8.906, 21.441], [8.853, 7.685, 19.851], [7.098, 3.762, 19.263], [8.768, 2.434, 19.845], [1.768, 2.244, 21.932], [8.771, 2.246, 21.929], [3.518, 10.153, 23.027], [8.774, 3.611, 23.406], [7.012, 2.197, 17.916], [8.664, 10.187, 19.644], [3.518, 4.905, 23.032], [7.022, 1.127, 21.637], [1.546, 0.553, 15.717], [5.27, 6.053, 23.458], [8.772, 8.86, 23.398], [2.32, 7.047, 13.71], [3.518, 8.905, 21.44], [1.605, 3.106, 16.11], [8.072, 8.681, 16.147], [1.636, 2.191, 13.995], [5.259, 4.941, 16.253], [5.189, 6.47, 17.876], [7.122, 10.113, 17.643], [1.673, 0.053, 13.227], [10.105, 2.72, 17.711], [9.605, 0.884, 11.92], [3.388, 7.296, 12.054], [6.782, 7.378, 13.04], [0.525, 9.966, 11.454], [6.791, 3.991, 12.631], [1.576, 6.71, 17.274], [0.461, 5.585, 18.812], [9.272, 3.914, 15.953], [3.4, 3.308, 14.16], [4.943, 0.066, 13.197], [7.419, 4.1, 14.801], [9.008, 0.573, 16.31], [2.456, 5.846, 15.257]]}, "notes_on_the_results": {"known_limit": "Where our DFT code holds a lanthanide's 4f shell in the core, it uses pslibrary's PAW files with an added f projector. That projector was set by agreement with VASP, so a repeat in VASP isn't wholly independent. "}, "run_times": ["melt and quench of 2 cells with the learned potential PET-MAD, 64 runs (164 atoms): 2,476 to 5,236 s each on 4 vCPUs (AMD EPYC, Intel Xeon).", "r²SCAN relaxation in VASP, 128 runs (164 atoms): 1,748 to 6,874 s each on 16 vCPUs (AMD EPYC, Intel Xeon).", "HSE06 single point in VASP, 4 runs (164 atoms): 1,313 to 2,103 s each on 16 vCPUs (AMD EPYC, Intel Xeon)."]}